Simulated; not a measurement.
{"formula": "CaIn2Sn2", "space_group": "Cmcm", "property": "Mössbauer parameters", "of": {"nucleus": "119Sn"}, "method": {"name": "r²SCAN", "program": "dft", "known_error": "In our tests its isomer shifts missed 27 measured ones by 0.12 mm/s on average, and its splittings were typically a quarter off, and too large for tin(II)."}, "notes": ["The parameters are for atoms at rest. Velocities are for the γ ray of 23.87 keV. The splitting has the sign of eQVzz, for the excited level's tabulated quadrupole moment Q of −132 mb (Stone, IAEA, INDC(NDS)-0833, 2021). A site's number counts its element's sites in the structure's order.", "The isomer shift is against CaSnO₃ or SnO₂, from the density at the nucleus by a straight line that is fitted to the measured shifts of 27 sites. How well it ranks similar crystals hasn't been tested.", "Spin–orbit coupling is left out, which can move the gradients at and beside In and Sn. In our tests it moved some heavy elements' by next to nothing, and Bi's in Bi₂Se₃ by over half.", "The remaining notes are on the crystal's structure and ground state.", "r²SCAN puts grey tin, the reference for Sn, about 0.1 eV per atom too far below white tin, the metal (against the real difference in Mehl et al., arXiv:2010.07168). So a metal's formation energy can be about 0.1 eV too high for each Sn atom, as our fit to measured intermetallics also finds, with a wide scatter. That changes its energy above the hull only where elemental Sn is a competing phase."], "values": {"sites": {"Sn1": {"isomer_shift_mm_per_s": 2.61, "quadrupole_splitting_mm_per_s": -1.67, "Vzz_1e21_V_per_m2": 20.2, "asymmetry": 0.01, "Vzz_axis": "along b"}, "Sn2": {"isomer_shift_mm_per_s": 2.58, "quadrupole_splitting_mm_per_s": 0.32, "Vzz_1e21_V_per_m2": -3.81, "asymmetry": 0.29, "Vzz_axis": "along b"}}, "mean_isomer_shift_mm_per_s": 2.59}, "structure": {"cell": {"a": 4.662, "b": 24.852, "c": 4.575}, "sites": [["Ca", "4c", 0, 0.1494, 0.25], ["In", "4c", 0, 0.5481, 0.25], ["In", "4c", 0, 0.9533, 0.25], ["Sn", "4c", 0, 0.356, 0.25], ["Sn", "4c", 0, 0.7497, 0.25]], "relaxed_in": "r²SCAN", "starting_structure": "a calculated one from the Alexandria database"}, "ground_state": {"method": "r²SCAN", "program": "dft", "energy_above_hull_meV_per_atom": 101, "magnetic_order": "none"}, "notes_on_the_results": {"notes": ["At Sn2, a coarser mesh of k-points changes the quadrupole splitting by 0.02 mm/s.", "By Löwdin's projections, Sn1's valence shell holds 1.56 s and 2.56 p electrons, of which the p orbital along the axis of Vzz holds 0.68 electrons, and the two across it 0.94 each on average; Sn2's valence shell holds 1.59 s and 2.55 p electrons, of which the p orbital along the axis of Vzz holds 0.91 electrons, and the two across it 0.82 each on average. These counts move charge from anions to cations, so they compare only between sites with like neighbours, and to about 0.03 electron. In our tests such counts followed large changes of a gradient, but not always those of about 10%. In a few test crystals an s electron was worth about +3.6 mm/s of shift, and a p electron −0.4."]}, "run_times": {"this_property": ["r²SCAN single point with electric field gradients, 2 runs (10 atoms): 18 s (704 k-points) and 28 s (1,620 k-points) on 16 vCPUs (AMD EPYC).", "r²SCAN single point (10 atoms, 324 k-points): 69 s on 4 vCPUs (AMD EPYC).", "Together these used 17 vCPU-minutes."]}}